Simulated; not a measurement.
{"formula": "Ca3Pd2Zn9", "space_group": "Immm", "property": "plasma frequency and Fermi velocity", "method": {"name": "r²SCAN", "program": "The DFT code and BoltzTraP2 26.3.1", "known_error": "In our tests on 28 metals, its plasma frequencies missed the measured ones by 13% in the median and were mostly too high, most of all in the magnets Fe and FeSn, at 1.7 and 2.6 times the measured."}, "notes": ["BoltzTraP2 interpolated the bands from 903 irreducible k-points. The sums over the Fermi surface are at 300 K, without spin–orbit coupling. The plasma frequency is Drude's, unscreened. All electrons are taken to have one mean free path λ, which isn't calculated. Correlations that make electrons heavier are left out."], "values": {"plasma_frequency_eV": 4.6, "rms_fermi_velocity_1e5_m_per_s": 5.86, "resistivity_times_mean_free_path_1e-16_ohm_m2": 14.9, "lowest_plasma_frequency_eV": 3.77, "highest_plasma_frequency_eV": 5.37, "resistivity_times_mean_free_path_along_best_axis_1e-16_ohm_m2": 11.2, "resistivity_times_mean_free_path_along_worst_axis_1e-16_ohm_m2": 20.9}, "structure": {"cell": {"a": 4.337, "b": 8.968, "c": 12.927}, "sites": [["Ca", "2a", 0, 0, 0], ["Ca", "4i", 0, 0, 0.3039], ["Pd", "4h", 0, 0.1924, 0.5], ["Zn", "2d", 0.5, 0, 0.5], ["Zn", "8l", 0, 0.2816, 0.1246], ["Zn", "8l", 0, 0.3544, 0.3319]], "relaxed_in": "r²SCAN", "starting_structure": "a calculated one from the Alexandria database"}, "ground_state": {"method": "r²SCAN", "program": "dft", "energy_above_hull_meV_per_atom": 20, "magnetic_order": "none"}, "notes_on_the_results": {"notes": ["The plasma frequency is 5.37 eV along a, 4.54 along c and 3.77 along b, with a root mean square of 4.60. On their own k-mesh, these sums have 0.42 states per eV and atom at the Fermi level.", "The resistivity times λ is 11.2 × 10⁻¹⁶ Ω m² along a, 15.4 along c and 20.9 along b, with a harmonic mean of 14.9."]}, "run_times": {"this_property": ["r²SCAN single point with band energies, 7 runs (14 atoms, 189 k-points): from 15 s (bands at 60 k-points) to 46 s (bands at 320 k-points) on 16 vCPUs (AMD EPYC), summing to 3.7 min.", "BoltzTraP2, band interpolation and Boltzmann transport, 4 runs (14 atoms, 8 bands): from 6 s (60 irreducible k-points) to 13 s (903 irreducible k-points) on 4 vCPUs (AMD EPYC), summing to 34 s.", "Together these used 62 vCPU-minutes."]}}